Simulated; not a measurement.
{"formula": "IrO2", "space_group": "Pa-3", "property": "electric field gradients and quadrupole couplings", "method": {"name": "r²SCAN", "program": "dft", "known_error": "These runs use the DFT code's usual PAW data, as the ground state did."}, "notes": ["The gradients are for atoms at rest. Vzz is the tensor's principal value of largest size. A coupling is the size of eQVzz/h, for the isotope's tabulated quadrupole moment Q (Stone, IAEA, INDC(NDS)-0833, 2021).", "Spin–orbit coupling is left out, which can move the gradients at and beside Ir. In our tests it moved some heavy elements' by next to nothing, and Bi's in Bi₂Se₃ by over half.", "The gradients are those of the magnetic state, whose order, uneven filling of the orbitals or slight distortion can give a site a gradient or an asymmetry that the structure's symmetry forbids. Where it makes a site's atoms differ, the largest is given. An NQR line leaves out the hyperfine field of that order, which would split it.", "The gradient at Ir depends on how its open d shell is filled, which spin–orbit coupling, left out here, can change. In our tests on four salts of Fe with nearly degenerate d orbitals, the splittings were mostly 1.6 to 3 times too large.", "The remaining notes are on the crystal's structure and ground state.", "A real form can lie above another if it is made at high pressure or temperature. DFT can also misrank two forms, as r²SCAN puts rutile above anatase, and hcp Co above bcc.", "Without a U, r²SCAN can turn an insulating oxide or halide with moments into a metal.", "r²SCAN can give a metal moments that are too large, or that the real one lacks, and can choose the wrong order."], "caution": "Some of these results are doubtful; see the notes after them.", "structure": {"cell": {"a": 4.884}, "sites": [["Ir", "4a", 0, 0, 0], ["O", "8c", 0.3494, 0.3494, 0.3494]], "relaxed_in": "r²SCAN", "starting_structure": "a calculated one from the Materials Project"}, "values": {"sites": {"Ir": {"Vzz_1e21_V_per_m2": -5.28, "asymmetry": 0.0, "Vzz_axis": "along ⟨111⟩", "isotope": "191Ir", "quadrupole_coupling_size_MHz": 104, "highest_NQR_line_MHz": 52.1}, "O": {"Vzz_1e21_V_per_m2": -10.1, "asymmetry": 0.0, "isotope": "17O", "quadrupole_coupling_size_MHz": 6.24, "highest_NQR_line_MHz": 1.87}}}, "ground_state": {"method": "r²SCAN", "program": "dft", "energy_above_hull_meV_per_atom": 82, "magnetic_order": "ferromagnetic"}, "notes_on_the_results": {"notes": ["Among the atoms of Ir, Vzz lies along 4 different directions.", "By Löwdin's projections in the DFT code, Ir's d orbitals hold 7.05 electrons, and dxy + dx²−y² − (dxz + dyz)/2 − dz² is −0.37, with z along the axis of Vzz. These counts move charge from anions to cations, so they compare only between sites with like neighbours, and to about 0.03 electron. A positive imbalance makes Vzz more positive, but uneven p orbitals, which aren't counted, often outweigh it.", "The gradient at Ir is less sure than the known error says.", "At O, a coarser mesh of k-points may change the gradient by up to a quarter, or by 0.04 × 10²¹ V/m² where it is small.", "The remaining notes are on the crystal's structure and ground state.", "The crystal lies 82 meV per atom above another structure of this formula, a measured one (COD 2101854) in space group P4_2/mnm.", "Spin–orbit coupling takes the ground state's density of states at the Fermi level from 0.48 to 0.61 per eV per atom."]}, "run_times": {"this_property": ["r²SCAN single point with electric field gradients (12 atoms, 1,458 k-points, spin-polarised): 79 s on 4 vCPUs (Intel Xeon).", "r²SCAN single point with electric field gradients on a coarser k-mesh as a check (12 atoms, 686 k-points, spin-polarised): 22 s on 4 vCPUs (Intel Xeon).", "r²SCAN single point (12 atoms, 864 k-points, spin-polarised): 11 s on 16 vCPUs (AMD EPYC).", "Together these used 9.7 vCPU-minutes."]}}